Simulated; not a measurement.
{"formula": "CdInAsS", "space_group": "R3m", "property": "lattice thermal conductivity", "of": {"temperature_K": 300}, "method": {"name": "the phonons' Boltzmann equation with three-phonon, four-phonon and isotope scattering, and wave-like tunnelling between branches, on forces from r²SCAN+rVV10", "program": "The DFT code, phono3py 4.13 and FourPhonon 1.3, with our own scripts for the force constants", "known_error": "In our test of r²SCAN near 300 K on 44 crystals that are bonded in three dimensions, it lay typically 13% above single crystals' measured values and 50% above polycrystals', and one in ten was off by a factor of 2."}, "notes": ["The crystal is taken as perfectly ordered, and any mixing of its elements on one kind of site, as in a solid solution, would usually lower the conductivity, and greatly if their masses differ widely.", "The conductivity is a mean over directions, for the perfect lattice as it is at 0 K, whether or not that survives to this temperature.", "The force constants were fitted to the forces in 150 randomly displaced supercells, with Born charges found by perturbation theory with r²SCAN.", "The strongest bonds set the cubic forces' share, which says little of a loosely held atom.", "The carriers' medians are weighted by the heat that each mode carries, and that of the free path needn't be the product of the other two. These medians follow whichever modes still carry the heat, so more scattering can raise them.", "Branches are counted from the lowest at each wavevector.", "The phonons' mesh has 3,249 wavevectors, and a listed mode's share of the heat is that of all its equivalent wavevectors together. The modes nearest Γ also stand for the longer waves that the mesh misses, so their shares, and those of the lowest frequencies, depend on the mesh. The four-phonon rates are sampled at random, so the lifetime and share of a mode that is scattered mostly that way can be far off.", "The grains' walls are taken to scatter every phonon. The values by axis within one grain have the bulk crystal's tunnelling.", "Wavevectors q are in the reciprocal axes of the conventional cell."], "caution": "Some of these results are doubtful; see the notes after them.", "values": {"conductivity_W_per_m_K": 13, "conductivity_by_axis_W_per_m_K": {"a": 13, "b": 13, "c": 13}, "isotopically_pure_conductivity_W_per_m_K": 13, "conductivity_in_100_nm_grains_W_per_m_K": 5.4, "conductivity_by_axis_within_one_100_nm_grain_W_per_m_K": {"a": 5.7, "b": 5.7, "c": 4.7}, "frequency_below_which_heat_is_carried_in_100_nm_grains_cm-1": {"50%": 49, "90%": 106}, "percent_of_heat_by_the_lowest_three_branches_in_100_nm_grains": 62, "lattice_thermal_diffusivity_mm2_per_s": 8.9, "isochoric_heat_capacity_MJ_per_m3_K": 1.46, "heat_carriers": {"median_free_path_nm": 200, "median_speed_km_per_s": 2.0, "median_lifetime_ps": 89, "percent_of_heat_capacity_that_carries_half_the_heat": 1.1}, "frequency_below_which_heat_is_carried_cm-1": {"50%": 35, "90%": 71}, "percent_of_heat_by_frequency_cm-1": {"0 to 10": 2, "10 to 20": 14, "20 to 30": 23, "30 to 40": 19, "40 to 50": 17, "50 to 60": 8, "60 to 70": 5, "70 to 80": 3, "80 to 90": 2, "90 to 100": 1, "over 100": 5}, "percent_of_heat_by_branch": {"1": 25, "2": 33, "3": 21, "4": 6, "5": 13, "6": 2, "7 to 12": 1}, "modes_that_carry_the_most_heat": [{"branch": 2, "at": "q = (1/19, 0, 0)", "equivalent_wavevectors": 6, "frequency_cm-1": 10, "speed_km_per_s": 2.2, "lifetime_ps": 1000, "percent_of_heat": 4.5}, {"branch": 3, "at": "q = (1/19, 0, 0)", "equivalent_wavevectors": 6, "frequency_cm-1": 21, "speed_km_per_s": 4.5, "lifetime_ps": 220, "percent_of_heat": 3.9}, {"branch": 3, "at": "q = (0, 0, 1/3)", "equivalent_wavevectors": 2, "frequency_cm-1": 24, "speed_km_per_s": 4.4, "lifetime_ps": 410, "percent_of_heat": 3.2}, {"branch": 3, "at": "q = (1/19, 0, 1/3)", "equivalent_wavevectors": 6, "frequency_cm-1": 28, "speed_km_per_s": 3.9, "lifetime_ps": 200, "percent_of_heat": 2.7}, {"branch": 1, "at": "q = (1/19, 0, 0)", "equivalent_wavevectors": 6, "frequency_cm-1": 9, "speed_km_per_s": 2.1, "lifetime_ps": 540, "percent_of_heat": 2.2}, {"branch": 3, "at": "q = (0, 1/19, 1/3)", "equivalent_wavevectors": 6, "frequency_cm-1": 30, "speed_km_per_s": 4.2, "lifetime_ps": 110, "percent_of_heat": 1.7}, {"branch": 1, "at": "q = (1/19, 0, 1/3)", "equivalent_wavevectors": 6, "frequency_cm-1": 16, "speed_km_per_s": 2.1, "lifetime_ps": 420, "percent_of_heat": 1.7}, {"branch": 2, "at": "q = (1/19, 0, 1/3)", "equivalent_wavevectors": 6, "frequency_cm-1": 17, "speed_km_per_s": 2.2, "lifetime_ps": 390, "percent_of_heat": 1.7}], "heat_capacity_weighted_anharmonic_linewidth_percent_of_frequency": 1.1, "cubic_forces_at_classical_thermal_displacements_percent_of_harmonic": 20, "four_phonon_percent_of_heat_carrying_phonons_scattering": 29, "tunnelling_percent_of_conductivity": 0}, "structure": {"cell": {"a": 4.232, "c": 20.628}, "sites": [["Cd", "3a", 0, 0, 0], ["In", "3a", 0, 0, 0.4981], ["As", "3a", 0, 0, 0.8733], ["S", "3a", 0, 0, 0.3753]], "relaxed_in": "r²SCAN+rVV10", "starting_structure": "a calculated one, made by putting other elements into a structure from the Materials Project or the Crystallography Open Database and relaxing it with the learned potential PET-OMat"}, "ground_state": {"method": "r²SCAN+rVV10", "program": "dft", "energy_above_hull_meV_per_atom": 20, "magnetic_order": "none"}, "notes_on_the_results": {"notes": ["The conductivity would be 50% higher without four-phonon scattering, and 1% lower in the relaxation-time approximation.", "Our own correction for the longest sound waves, which phono3py's mesh samples poorly, gives 11% of the conductivity.", "By the fitted force constants, the lowest optical mode at Γ is 40 cm⁻¹, moving the atoms mostly perpendicular to c, with 48% of its kinetic energy on Cd, 27% on In and 16% on As; and the lowest mode of the waves that double the cell, at q = (0, 0, 3/2), is 31 cm⁻¹, moving the atoms mostly perpendicular to c, with 56% of its kinetic energy on In and 33% on As. Under 40 cm⁻¹ the fit can be off by tens of cm⁻¹, and can hide a weak instability.", "A separate calculation of its harmonic spectrum, by frozen waves, found no imaginary mode at its own wavevectors.", "The remaining notes are on the crystal's structure and ground state.", "At its size, the gap in r²SCAN+rVV10 is typically 20 to 40% too narrow, by our tests, and can be under half the real one."]}, "run_times": {"this_property": ["Drawing of randomly displaced supercells: 1 s on 4 vCPUs (AMD EPYC).", "r²SCAN+rVV10 single point, 117 runs: from 6 s (16 atoms, 2×2×2 k-mesh) to 2.2 min (32 atoms, 24 k-points) on 4 vCPUs, summing to 47 min.", "r²SCAN+rVV10 single point, 37 runs: from 6 s (20 atoms, 18 k-points) to 22 s (28 atoms, 12 k-points) on 16 vCPUs, summing to 6.7 min.", "r²SCAN DFPT permittivity and Born charges with their ground state (4 atoms, 392 k-points, further k-points of its own for the field's response): 1.8 min on 4 vCPUs (Intel Xeon 6975P-C).", "phono3py and FourPhonon, phonon Boltzmann transport with three-phonon scattering and randomly sampled four-phonon processes, after a fit of force constants to given forces (4 atoms, 3,249 three-phonon q-points): 2.8 min on 16 vCPUs (AMD EPYC).", "Together these used 5.8 vCPU-hours."]}}